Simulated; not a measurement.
{"formula": "Ac2MnInO6", "space_group": "C2/m", "property": "relaxed structure and formation energy", "method": {"name": "r²SCAN+U (U = 1.7 eV on Mn)", "program": "dft", "known_error": "On oxides and halides with a U in our tests, it missed measured formation enthalpies by 0.03 eV per atom and volumes by 1% on average."}, "notes": ["A learned potential took the relaxation's first steps, and DFT finished it. No distortion of lower symmetry was looked for, except any that an order of spins or orbitals brings, so the crystal may be unstable against one.", "The values with spin–orbit coupling rest on a further run, with no atom moved and the spins started along c. All the others leave it out.", "The hull is built from a list of measured and predicted phases of these elements, in the same method. Most of those were relaxed by a learned potential and then loosely by DFT, which in a few left the potential's cell as it was.", "The energies of the metals with a U, and of O₂, F₂ and Cl₂, each have a shift that is fitted to measured formation enthalpies.", "A label such as O1 counts that element's sites, in the structure's order.", "Our list of phases has no other structure of this formula, so none was compared.", "Actinium has no stable isotope, so this crystal is radioactive.", "In our tests on oxides, the gap in r²SCAN with a U missed measured ones by 0.5 eV on average, and was about as often too wide as too narrow.", "r²SCAN+U can choose the wrong magnetic order, or give one to a crystal that really has none."], "caution": "Some of these results are doubtful; see the notes after them.", "values": {"formation_energy_eV_per_atom": -2.912, "energy_above_hull_meV_per_atom": 37, "band_gap_eV": 1.02, "gap_is_direct": false, "least_direct_gap_eV": 1.55, "density_g_per_cm3": 8.66, "volume_Å3_per_atom": 13.8, "magnetic_order": "ferromagnetic", "kind_of_order_is_decided_in_this_method": true, "net_moment_μB_per_formula_unit": 4.0, "formation_energy_with_spin_orbit_eV_per_atom": -2.908, "band_gap_with_spin_orbit_eV": 1.02, "dimensions_of_bonding": 3, "is_polar": false, "nearest_neighbours_Å": {"Mn–O": 1.94, "In–O": 2.11, "Ac–O": 2.46}, "neighbours": {"Mn": "6 O (4 at 1.94 and 2 at 2.24 Å) [MnO₆ octahedron, uneven bonds]", "In": "6 O (2 at 2.11 and 4 at 2.17 Å) [InO₆ octahedron, angles 85 to 95°]", "Ac": "9 O at 2.46 to 3.17 Å [3 more O at 3.30 to 3.36 Å]", "O1": "1 In at 2.11 Å, 1 Mn at 2.24 Å and 3 Ac (1 at 2.46 and 2 at 2.87 Å)", "O2": "1 Mn at 1.94 Å, 1 In at 2.17 Å (Mn–O–In 157°) and 3 Ac (1 at 2.61, 1 at 2.63 and 1 at 3.17 Å)"}, "shortest_distances_of_other_pairs_Å": {"Mn–Ac": 3.49, "In–Ac": 3.54, "Ac–Ac": 3.95}, "lowest_mixture_of_other_formulas": [{"formula": "AcInO3", "space_group": "Pnma", "share_of_atoms": 0.5, "formation_energy_eV_per_atom": -2.879, "structure_is_by_analogy": true}, {"formula": "AcMnO3", "space_group": "R-3c", "share_of_atoms": 0.5, "formation_energy_eV_per_atom": -3.02, "structure_is_by_analogy": true}], "energy_above_that_mixture_meV_per_atom": 37}, "structure": {"cell": {"a": 10.086, "b": 5.643, "c": 5.76, "beta": 122.67}, "sites": [["Mn", "2a", 0, 0, 0], ["In", "2d", 0, 0.5, 0.5], ["Ac", "4i", 0.2546, 0, 0.765], ["O", "4i", 0.256, 0, 0.3387], ["O", "8j", 0.0476, 0.2398, 0.8142]], "relaxed_in": "r²SCAN+U (U = 1.7 eV on Mn)", "before_relaxation": {"source": "a calculated one from the Alexandria database", "space_group": "C2/m", "cell": {"a": 10.167, "b": 5.701, "c": 5.822, "beta": 122.4}, "sites": [["Mn", "2a", 0, 0, 0], ["In", "2d", 0, 0.5, 0.5], ["Ac", "4i", 0.2552, 0, 0.7681], ["O", "4i", 0.2561, 0, 0.3463], ["O", "8j", 0.0533, 0.2403, 0.8199]]}}, "notes_on_the_results": {"notes": ["Through its 6 O, Mn shares faces with 4 Ac, edges with 2 Ac, and corners with 6 In and 2 Ac. Through its 6 O, In shares faces with 2 Ac, edges with 6 Ac, and corners with 6 Mn. Through its 9 O, Ac shares faces with 2 Mn, 1 In and 1 Ac, edges with 1 Mn, 3 In and 4 Ac, and corners with 1 Mn and 6 Ac.", "The formation energy is relative to Mn's fitted energy, tetragonal In, fcc Ac and O₂'s fitted energy.", "The gap depends on the magnetic order: on the k-points of the final runs in r²SCAN+U, an order with opposed spins at +1.4 meV per Mn has a gap about 0.4 eV wider than the given order's.", "Occupations of the d shells' natural orbitals, out of 1 for each spin, with U = 1.7 eV on Mn: Mn, majority 1.00, 0.99 × 2, 0.98, 0.46 and minority 0.25, 0.14, 0.09, 0.07 × 2.", "The electrons with a U may settle in several states, and this is the lowest that a search found in this cell.", "The band gap is indirect, from Γ to a point near k = (1, 0.49, −0.5). Both edges of the gap belong to the majority spin. The least direct gap within one spin lies at a point near k = (1, 0.47, −0.5). Here k is in the reciprocal axes of the conventional cell."]}, "run_times": {"relaxation_and_ground_state": ["The learned potential PET-OMat, first guess at the structure, which DFT may not use (10 atoms): 6 s on 4 vCPUs (AMD EPYC).", "r²SCAN+U single point, 12 runs (spin-polarised): from 30 s (10 atoms, 48 k-points, light settings) to 55 s (20 atoms, 24 k-points, light settings) on 4 vCPUs (Intel Xeon), summing to 8.5 min.", "r²SCAN+U single point, 6 runs (spin-polarised): from 27 s (10 atoms, 300 k-points) to 7.3 min (40 atoms, 96 k-points) on 16 vCPUs (Intel Xeon), summing to 11 min.", "r²SCAN+U search for the lowest filling of the orbitals, 2 runs (10 atoms, 16 k-points, spin-polarised, light settings): 14 to 16 s each on 4 vCPUs (Intel Xeon).", "r²SCAN+U relaxation (10 atoms, 4×4×4 k-mesh, spin-polarised, 9 steps): 2.0 min on 16 vCPUs (Intel Xeon).", "r²SCAN+U single point with band energies, 2 runs (10 atoms, 384 k-points, spin-polarised): 38 s (bands at 112 k-points) and 39 s (bands at 36 k-points) on 16 vCPUs (Intel Xeon).", "r²SCAN+U single point with band energies (10 atoms, 48 k-points, bands at 18 k-points, spin-polarised): 35 s on 4 vCPUs (Intel Xeon).", "r²SCAN+U+SOC single point with band energies (10 atoms, 48 k-points, bands at 18 k-points): 42 s on 16 vCPUs (Intel Xeon).", "Together these used 4.8 vCPU-hours."]}}